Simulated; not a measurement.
{"material": "amorphous Si₀.₆Al₀.₄O₁.₁N₀.₄₇ on 4H-SiC", "family": "amorphous insulators on GaN and silicon carbide", "design": {"channel": "4H-SiC", "host": "Si", "guest": "Al", "share": 0.4, "nitrogen": 0.3}, "what": "one cell of amorphous Si₀.₆Al₀.₄O₁.₁N₀.₄₇", "formula": "Al19N23O52Si29", "method": "Quenched from the melt with the learned potential PET-MAD, which also gave the vibrations, and relaxed with its cell in r²SCAN (our DFT code). The gap with vibrations is from one snapshot, so its difference from the gap at rest is noisy. A gap is at Γ. It passes over one filled level for every 20 anions, and up to as many empty ones that are spread over fewer than ten atoms. The optical permittivity is from r²SCAN in VASP.", "check_against_measurements": {"summary": "Barriers for holes were compared with 18 photoemission values from three groups, mostly of simple oxides on GaN. A change of insulator within one group's values was 0.63 eV off, against 1.03 eV for predicting no change, but among the metal oxides alone it was hardly better than predicting no change. Barriers for electrons failed the same check (1.6 eV off, no better than no change), and oxynitrides, the interface's own dipole and the other properties are unchecked.", "properties": {"barrier for holes": {"bar": "missed, with an error in a change of 0.63 eV, where 0.5 was allowed and predicting no change gives 1.03", "least_change_taken_as_resolved": "0.65 eV"}}, "failed": {"barrier for electrons": "an error in a change of 1.63 eV, against a bar of 0.50 and 1.60 for predicting no change"}}, "known_limit": "Against 12 measured cases on GaN and SiC, ten of this method's conduction edges were within about 0.8 eV, as often high as low. MgO's was about 3 eV too low, and that of an oxide of Al and Ti 1.5 eV too high. So a change in the barrier for electrons between insulators was no better than predicting none.", "caveats": ["By our own rule, a cell is partly crystallised if its cations' strongest Bragg peak is over half a perfect crystal's. Glassy ones have 0.15 to 0.4 of it, and some lie between.", "The hybrid's gaps of these glasses can miss those of real films by about 2 eV either way. Silica's is 9.9 eV against a measured 8.9 (Afanas'ev and Stesmans, 2000), and MgO's barriers on GaN are 2.3 eV for holes and 0.1 for electrons, against a measured 1.2 and 2.8 (Supardan and colleagues, 2019)."], "quench_ps": 13.8, "partly_crystallised": false, "density_g_cm3": 2.503, "optical_permittivity_zz": 2.677, "gap_ev": {"r2scan": 3.779, "hse06": 4.704, "dielectric_dependent_pbe0": 6.572, "dielectric_dependent_pbe0_with_vibrations": 6.266}, "cations": {"Al": {"anions_around": 3.895, "median_bond_angstrom": 1.819}, "Si": {"anions_around": 4.034, "median_bond_angstrom": 1.664}}, "largest_force_left_ev_angstrom": 0.014, "structure_from_learned_potential": {"lattice_angstrom": [[11.822, 0.0, 0.0], [0.0, 11.822, 0.0], [0.0, 0.0, 11.822]], "sites_fractional": [["O", 0.0754, 0.8496, 0.1766], ["O", 0.869, 0.3726, 0.8844], ["N", 0.4557, 0.2454, 0.9774], ["O", 0.793, 0.2103, 0.535], ["Al", 0.74, 0.5804, 0.617], ["N", 0.0433, 0.2244, 0.8961], ["Si", 0.3309, 0.4885, 0.4965], ["O", 0.6094, 0.1984, 0.7222], ["Al", 0.5214, 0.1027, 0.981], ["O", 0.5593, 0.8609, 0.6942], ["O", 0.604, 0.5784, 0.525], ["O", 0.8869, 0.3925, 0.5354], ["Si", 0.5763, 0.7903, 0.0641], ["N", 0.253, 0.9451, 0.218], ["Al", 0.0395, 0.8825, 0.6533], ["N", 0.2001, 0.0467, 0.9041], ["Al", 0.3206, 0.1612, 0.3262], ["Al", 0.3069, 0.8325, 0.742], ["Al", 0.0421, 0.1688, 0.3492], ["Al", 0.1607, 0.0419, 0.7582], ["Si", 0.1894, 0.7248, 0.9429], ["O", 0.5066, 0.4766, 0.9915], ["Si", 0.6752, 0.0855, 0.7554], ["Si", 0.1376, 0.5797, 0.3789], ["O", 0.2252, 0.229, 0.0417], ["Al", 0.4331, 0.3918, 0.2629], ["Si", 0.3577, 0.2107, 0.0762], ["O", 0.0228, 0.0101, 0.3237], ["Al", 0.9884, 0.7427, 0.2458], ["O", 0.6242, 0.1233, 0.4303], ["N", 0.3846, 0.0533, 0.0492], ["Si", 0.2131, 0.8243, 0.1537], ["O", 0.0622, 0.769, 0.9093], ["N", 0.0574, 0.0778, 0.0994], ["O", 0.8254, 0.0202, 0.4288], ["O", 0.389, 0.7369, 0.6594], ["Si", 0.93, 0.9334, 0.4023], ["Al", 0.3115, 0.6138, 0.7064], ["O", 0.4365, 0.046, 0.3113], ["N", 0.3851, 0.9174, 0.841], ["O", 0.6389, 0.9758, 0.2682], ["O", 0.7096, 0.8007, 0.5347], ["Si", 0.8368, 0.5042, 0.8485], ["Si", 0.1329, 0.1423, 0.9881], ["N", 0.5819, 0.7908, 0.9161], ["O", 0.6666, 0.3061, 0.9594], ["O", 0.0929, 0.3949, 0.7125], ["N", 0.0609, 0.5095, 0.4845], ["O", 0.2395, 0.3947, 0.5543], ["N", 0.8819, 0.8177, 0.335], ["N", 0.2514, 0.8368, 0.0138], ["Al", 0.2818, 0.245, 0.5921], ["Si", 0.5078, 0.5345, 0.1142], ["O", 0.9426, 0.2086, 0.251], ["O", 0.5574, 0.4513, 0.2091], ["O", 0.9141, 0.469, 0.3212], ["O", 0.3011, 0.1801, 0.4673], ["O", 0.9972, 0.7545, 0.7027], ["N", 0.6497, 0.0832, 0.0587], ["Si", 0.5268, 0.3014, 0.6974], ["N", 0.8324, 0.6041, 0.4957], ["Si", 0.9181, 0.4978, 0.4543], ["Si", 0.7042, 0.9841, 0.1446], ["Si", 0.5604, 0.0183, 0.3701], ["O", 0.7307, 0.5641, 0.9125], ["Si", 0.126, 0.4735, 0.6051], ["O", 0.2639, 0.59, 0.4379], ["Al", 0.0245, 0.5648, 0.012], ["O", 0.2648, 0.7062, 0.8232], ["O", 0.6411, 0.6551, 0.7149], ["N", 0.7007, 0.019, 0.6256], ["O", 0.1742, 0.134, 0.2852], ["N", 0.4149, 0.5302, 0.6125], ["N", 0.3767, 0.2552, 0.2143], ["O", 0.8276, 0.7681, 0.8401], ["Si", 0.524, 0.4651, 0.5255], ["O", 0.5596, 0.6598, 0.1076], ["Al", 0.6973, 0.6965, 0.8549], ["Si", 0.0683, 0.2671, 0.7524], ["Si", 0.1243, 0.0096, 0.2177], ["Si", 0.9158, 0.2631, 0.5588], ["O", 0.5742, 0.0237, 0.8404], ["N", 0.1801, 0.6057, 0.0239], ["O", 0.0137, 0.0053, 0.7448], ["Al", 0.7393, 0.1804, 0.9757], ["Si", 0.5261, 0.8894, 0.8292], ["O", 0.8089, 0.5011, 0.7154], ["Al", 0.0025, 0.4812, 0.2066], ["O", 0.4019, 0.2617, 0.6688], ["N", 0.0049, 0.416, 0.0665], ["Al", 0.5187, 0.6604, 0.6318], ["O", 0.5879, 0.3658, 0.5897], ["O", 0.1815, 0.5814, 0.6617], ["O", 0.1941, 0.9124, 0.6844], ["Al", 0.9181, 0.1123, 0.7858], ["Si", 0.9263, 0.1271, 0.1439], ["O", 0.9962, 0.9138, 0.5195], ["Al", 0.8078, 0.7399, 0.442], ["O", 0.0755, 0.6967, 0.3569], ["N", 0.7822, 0.105, 0.8442], ["Si", 0.238, 0.5798, 0.1566], ["O", 0.973, 0.6265, 0.1484], ["O", 0.5449, 0.9275, 0.4746], ["Si", 0.9528, 0.3222, 0.9788], ["O", 0.8374, 0.0243, 0.1606], ["Si", 0.9557, 0.7184, 0.8288], ["O", 0.2627, 0.7086, 0.2064], ["O", 0.4769, 0.8586, 0.128], ["O", 0.3689, 0.5205, 0.1627], ["Si", 0.6308, 0.9006, 0.5821], ["N", 0.1539, 0.5076, 0.2523], ["N", 0.9572, 0.5817, 0.8743], ["Si", 0.3055, 0.9625, 0.9554], ["Al", 0.4013, 0.9698, 0.1818], ["O", 0.6952, 0.8514, 0.1032], ["O", 0.0202, 0.2209, 0.4799], ["O", 0.1784, 0.187, 0.6997], ["Si", 0.5419, 0.3546, 0.9379], ["O", 0.5266, 0.3858, 0.8036], ["N", 0.9498, 0.2261, 0.6911], ["N", 0.4346, 0.4292, 0.4179], ["O", 0.875, 0.2149, 0.0429], ["Si", 0.738, 0.0942, 0.5036]]}, "structure_after_r2scan": {"lattice_angstrom": [[11.939, 0.211, 0.165], [0.211, 11.888, 0.009], [0.165, 0.009, 11.602]], "sites_fractional": [["O", 0.08, 0.8499, 0.1793], ["O", 0.8675, 0.3784, 0.8927], ["N", 0.4538, 0.2476, 0.9768], ["O", 0.7889, 0.2092, 0.5426], ["Al", 0.7417, 0.5742, 0.6149], ["N", 0.042, 0.2263, 0.8986], ["Si", 0.3329, 0.4855, 0.4971], ["O", 0.6054, 0.1947, 0.7334], ["Al", 0.5215, 0.1036, 0.9822], ["O", 0.5591, 0.8617, 0.6943], ["O", 0.6092, 0.5622, 0.525], ["O", 0.8776, 0.3934, 0.5333], ["Si", 0.5794, 0.7892, 0.0669], ["N", 0.2533, 0.9448, 0.2197], ["Al", 0.0446, 0.884, 0.6524], ["N", 0.2006, 0.0479, 0.9019], ["Al", 0.3137, 0.1643, 0.3257], ["Al", 0.3132, 0.8352, 0.7353], ["Al", 0.0343, 0.1677, 0.3493], ["Al", 0.1609, 0.042, 0.7548], ["Si", 0.1894, 0.7284, 0.9414], ["O", 0.5076, 0.4809, 0.9867], ["Si", 0.675, 0.0811, 0.759], ["Si", 0.1385, 0.5766, 0.3814], ["O", 0.2218, 0.2281, 0.0411], ["Al", 0.4336, 0.3895, 0.2573], ["Si", 0.3531, 0.2127, 0.0745], ["O", 0.0232, 0.0107, 0.325], ["Al", 0.994, 0.744, 0.2461], ["O", 0.6219, 0.1278, 0.4302], ["N", 0.3834, 0.054, 0.0471], ["Si", 0.2163, 0.8251, 0.155], ["O", 0.0601, 0.7676, 0.912], ["N", 0.0565, 0.0794, 0.1], ["O", 0.8247, 0.0252, 0.4252], ["O", 0.3942, 0.7342, 0.652], ["Si", 0.9291, 0.9351, 0.4019], ["Al", 0.312, 0.6166, 0.7024], ["O", 0.4361, 0.0507, 0.3097], ["N", 0.3862, 0.9176, 0.8369], ["O", 0.6413, 0.9758, 0.2709], ["O", 0.7042, 0.8026, 0.5264], ["Si", 0.8403, 0.5091, 0.8524], ["Si", 0.132, 0.1441, 0.988], ["N", 0.5823, 0.79, 0.9172], ["O", 0.6625, 0.3069, 0.956], ["O", 0.0887, 0.3936, 0.7158], ["N", 0.0618, 0.5061, 0.4893], ["O", 0.2432, 0.3929, 0.5569], ["N", 0.885, 0.8215, 0.3339], ["N", 0.2513, 0.8379, 0.0113], ["Al", 0.282, 0.2437, 0.5961], ["Si", 0.5121, 0.5347, 0.113], ["O", 0.9303, 0.2029, 0.2552], ["O", 0.5594, 0.4439, 0.2031], ["O", 0.9226, 0.4676, 0.3221], ["O", 0.2986, 0.1772, 0.4698], ["O", 0.0078, 0.7558, 0.7013], ["N", 0.6474, 0.0875, 0.0624], ["Si", 0.5215, 0.2943, 0.6978], ["N", 0.8357, 0.6072, 0.4955], ["Si", 0.9212, 0.4976, 0.4567], ["Si", 0.7044, 0.9843, 0.143], ["Si", 0.5584, 0.0248, 0.3705], ["O", 0.7347, 0.5725, 0.9187], ["Si", 0.1281, 0.4726, 0.6102], ["O", 0.2622, 0.5868, 0.4407], ["Al", 0.0312, 0.5655, 0.0085], ["O", 0.2652, 0.7126, 0.8173], ["O", 0.6417, 0.6547, 0.7112], ["N", 0.6978, 0.0178, 0.6249], ["O", 0.1699, 0.1357, 0.2858], ["N", 0.4166, 0.5271, 0.6106], ["N", 0.3697, 0.2584, 0.2134], ["O", 0.8287, 0.7676, 0.833], ["Si", 0.5253, 0.4557, 0.5217], ["O", 0.5635, 0.6583, 0.1116], ["Al", 0.6997, 0.6993, 0.8507], ["Si", 0.0633, 0.2671, 0.7533], ["Si", 0.1252, 0.0115, 0.2184], ["Si", 0.9081, 0.2649, 0.5616], ["O", 0.5748, 0.0195, 0.8462], ["N", 0.1851, 0.6069, 0.0205], ["O", 0.0164, 0.0069, 0.7451], ["Al", 0.7373, 0.1828, 0.9782], ["Si", 0.5258, 0.8891, 0.8303], ["O", 0.8116, 0.5018, 0.7185], ["Al", 0.0104, 0.484, 0.206], ["O", 0.3994, 0.2528, 0.6736], ["N", 0.0091, 0.4174, 0.0658], ["Al", 0.5218, 0.6507, 0.628], ["O", 0.5824, 0.3503, 0.5841], ["O", 0.1847, 0.5751, 0.6695], ["O", 0.1979, 0.9136, 0.6787], ["Al", 0.9155, 0.1122, 0.7844], ["Si", 0.9219, 0.1246, 0.144], ["O", 0.9921, 0.9163, 0.5212], ["Al", 0.8119, 0.7427, 0.4415], ["O", 0.0753, 0.6942, 0.3607], ["N", 0.7811, 0.101, 0.8458], ["Si", 0.242, 0.5809, 0.1547], ["O", 0.9799, 0.6287, 0.1481], ["O", 0.5395, 0.9373, 0.4779], ["Si", 0.9519, 0.3244, 0.9836], ["O", 0.8368, 0.0215, 0.1542], ["Si", 0.9586, 0.719, 0.8271], ["O", 0.2651, 0.7076, 0.2057], ["O", 0.4783, 0.8579, 0.1329], ["O", 0.3733, 0.5213, 0.1628], ["Si", 0.6277, 0.9034, 0.5802], ["N", 0.1591, 0.5084, 0.2512], ["N", 0.9604, 0.5825, 0.8723], ["Si", 0.3056, 0.9636, 0.9538], ["Al", 0.4002, 0.9709, 0.1832], ["O", 0.6953, 0.8517, 0.1014], ["O", 0.0144, 0.2217, 0.4815], ["O", 0.1744, 0.1864, 0.6978], ["Si", 0.538, 0.3554, 0.9353], ["O", 0.5186, 0.3859, 0.7994], ["N", 0.9449, 0.2309, 0.6959], ["N", 0.4365, 0.4258, 0.4142], ["O", 0.8719, 0.217, 0.0445], ["Si", 0.7347, 0.0973, 0.5037]]}, "run_times": ["r²SCAN and HSE06 on the channel's crystal in our DFT code (8 atoms): 8 s on 16 vCPUs (Intel Xeon).", "melt, quench and vibrations of the glass with PET-MAD, 6 runs (123 atoms): 1,863 to 3,898 s each on 4 vCPUs (AMD EPYC).", "r²SCAN relaxation of the glass in our DFT code, 6 runs (123 atoms): 107 to 436 s each on 16 vCPUs (AMD EPYC, Intel Xeon).", "levels of the glass in our DFT code, once with HSE06 and twice with dielectric-dependent PBE0, 6 runs (123 atoms): 166 to 406 s each on 16 vCPUs (AMD EPYC, Intel Xeon).", "melt and quench of the insulator on the channel with PET-MAD, 10 runs (294 atoms): 638 to 1,647 s each on 16 vCPUs (AMD EPYC, Intel Xeon).", "r²SCAN relaxation of the stack in our DFT code, 10 runs (390 atoms): 145 to 636 s each on 16 vCPUs (AMD EPYC, Intel Xeon)."]}